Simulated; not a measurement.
{"formula": "Cs2KSnF8", "space_group": "P2/m", "property": "relaxed structure and formation energy", "method": {"name": "r²SCAN", "program": "dft", "known_error": "On oxides and halides in our tests, it missed measured formation enthalpies by 0.07 eV per atom and volumes by 1% on average. Its competing phases and elements may have used any of our builds. Put on one zero, their energies agreed within 0.13 meV per atom in nine of ten, but about one magnetic run in fifty ended in another state."}, "notes": ["A learned potential took the relaxation's first steps, and DFT finished it. No distortion of lower symmetry was looked for, except any that an order of spins or orbitals brings, so the crystal may be unstable against one.", "The values with spin–orbit coupling rest on a further run, with no atom moved and the spins started along c. All the others leave it out.", "The hull is built from a list of measured and predicted phases of these elements, in the same method. Most of those were relaxed by a learned potential and then loosely by DFT, which in a few left the potential's cell as it was.", "A label such as F1 counts that element's sites, in the structure's order.", "The formation energy is relative to bcc Cs, bcc K, grey Sn and F₂ molecules.", "Our list of phases has no other structure of this formula, so none was compared.", "Where the moments lie on non-metals, the gap in r²SCAN can be far narrower than a hybrid functional's.", "r²SCAN can choose the wrong magnetic order, or give one to a crystal that really has none."], "caution": "Some of these results are doubtful; see the notes after them.", "values": {"formation_energy_eV_per_atom": -2.7, "energy_above_hull_meV_per_atom": 74, "cohesive_energy_eV_per_atom": 3.74, "band_gap_eV": 2.24, "gap_is_direct": true, "least_direct_gap_eV": 2.24, "density_g_per_cm3": 3.76, "volume_Å3_per_atom": 21.18, "magnetic_order": "ferromagnetic", "kind_of_order_is_decided_in_this_method": false, "net_moment_μB_per_formula_unit": 1.0, "formation_energy_with_spin_orbit_eV_per_atom": -2.698, "band_gap_with_spin_orbit_eV": 2.23, "dimensions_of_bonding": 3, "is_polar": false, "nearest_neighbours_Å": {"F–F": 1.96, "Sn–F": 1.96, "K–F": 2.69, "Cs–F": 2.88}, "neighbours": {"Cs": "8 F (6 at 2.88 to 2.99 and 2 at 3.38 Å)", "K": "8 F (2 at 2.69, 2 at 2.80 and 4 at 2.93 Å)", "Sn": "6 F (2 at 1.96 and 4 at 1.99 Å) [SnF₆ octahedron, angles 86 to 94°]", "F1": "1 F at 1.96 Å, 2 K at 2.69 and 2.80 Å and 2 Cs at 2.97 Å", "F2": "1 Sn at 1.96 Å and 2 Cs at 2.88 Å", "F3": "1 Sn at 1.99 Å, 1 K at 2.93 Å and 2 Cs at 2.99 and 3.38 Å"}, "shortest_distances_of_other_pairs_Å": {"Cs–Cs": 3.9}, "lowest_mixture_of_other_formulas": [{"formula": "Cs2SnF6", "space_group": "P-3m1", "share_of_atoms": 0.75, "formation_energy_eV_per_atom": -3.016, "structure_is_from": "the Materials Project"}, {"formula": "KF2", "space_group": "I4/mmm", "share_of_atoms": 0.25, "formation_energy_eV_per_atom": -2.048, "structure_is_from": "our own calculations"}], "energy_above_that_mixture_meV_per_atom": 74}, "structure": {"cell": {"a": 5.127, "b": 8.109, "c": 6.147, "beta": 96.09}, "sites": [["Cs", "2i", 0, 0.2595, 0], ["K", "1g", 0.5, 0, 0.5], ["Sn", "1h", 0.5, 0.5, 0.5], ["F", "2m", -0.009, 0, 0.3403], ["F", "2n", 0.1505, 0.5, 0.3354], ["F", "4o", 0.4154, 0.3198, 0.7016]], "relaxed_in": "r²SCAN", "before_relaxation": {"source": "a calculated one from the Alexandria database", "space_group": "P2/m", "cell": {"a": 5.34, "b": 8.213, "c": 6.134, "beta": 94.77}, "sites": [["Cs", "2i", 0, 0.2615, 0], ["K", "1g", 0.5, 0, 0.5], ["Sn", "1h", 0.5, 0.5, 0.5], ["F", "2m", 0.0046, 0, 0.3381], ["F", "2n", 0.1596, 0.5, 0.3375], ["F", "4o", 0.4144, 0.3195, 0.7055]]}}, "notes_on_the_results": {"notes": ["The lowest orders that were compared lie within 1 meV per magnetic atom of each other, so in this method the crystal would order only below about 10 K, if at all, unless other pairs of spins couple more strongly.", "The magnetic order is undecided, since the lowest states are too close to rank with confidence.", "The gap depends on the order: in r²SCAN and on the same k-points, another state, with opposed spins and no net moment, has a gap that is 0.06 eV wider.", "The band gap is direct, at Γ. Both edges of the gap belong to the minority spin."]}, "run_times": {"relaxation_and_ground_state": ["The learned potential PET-MAD, first guess at the structure, which DFT may not use (12 atoms): 16 s on 4 vCPUs (AMD EPYC).", "r²SCAN single point, 20 runs: from 8 s (12 atoms, 24 k-points, light settings) to 22 s (24 atoms, 16 k-points, spin-polarised, light settings) on 4 vCPUs (Intel Xeon), summing to 5.4 min.", "r²SCAN single point, 3 runs (spin-polarised): from 14 s (12 atoms, 180 k-points) to 31 s (24 atoms, 90 k-points) on 16 vCPUs (Intel Xeon), summing to 62 s.", "r²SCAN relaxation (12 atoms, 36 k-points, spin-polarised, 7 steps): 9 s on 16 vCPUs (Intel Xeon).", "r²SCAN single point (12 atoms, 24 k-points, spin-polarised, light settings): 26 s on 4 vCPUs (Intel Xeon).", "r²SCAN single point with band energies, 2 runs (12 atoms, 180 k-points, spin-polarised): 31 s (bands at 5 k-points) and 36 s (bands at 94 k-points) on 16 vCPUs (Intel Xeon).", "r²SCAN single point with band energies (12 atoms, 24 k-points, bands at 15 k-points, spin-polarised): 18 s on 4 vCPUs (Intel Xeon).", "r²SCAN+SOC single point with band energies (12 atoms, 24 k-points, bands at 15 k-points): 15 s on 16 vCPUs (Intel Xeon).", "Together these used 66 vCPU-minutes."]}}